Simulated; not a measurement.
{"formula": "Co4AuSe8", "space_group": "F-43m", "property": "orbital make-up of the electronic states", "method": {"name": "r²SCAN, with Löwdin's projections of the states", "program": "our DFT code", "known_error": "In our tests on 61 crystals, our DFT code and VASP agreed within 0.05 eV on a centre and 1 point on a share nine times in ten, but another choice of orbitals often changes a share by 10 to 60% of itself, and typically moves a centre by 0.1 eV, or by 0.3 for an early metal's d and 0.7 for a metal's p."}, "notes": ["Our DFT code projects the states on free atoms' orbitals, made orthogonal by Löwdin's method, and our own script averages over energy, so counts and shares are approximate.", "A shell's centre is the mean energy of the middle 80% of its filled states, over all its element's atoms, and its marks are the means around their 10% and 90% points. Its count includes its share of the bonds, so a formally empty shell has one too.", "Energies are from the Fermi level, and states are counted down to −12 eV, or −17 for Se 4p. A shell may have gaps between its marks, so its centre is a mean and needn't be a level. Weight in a distant band can pull a mark far out, and the centre too.", "Densities of states are of both spins, and are converged to about 5%, except beside narrow peaks and in dips. Those at the Fermi level are averaged over about 0.1 eV, so beside a steep edge they take in its tail.", "The rest of the states lies in shells that aren't named, such as most elements' outer s, or in no orbital, as between the atoms. Most metals' empty p shells aren't projected on, so their neighbours' counts and shares take in part of that weight.", "These states are calculated without spin–orbit coupling, which would split Au 5d and Se 4p."], "values": {"filled_shells": {"Co 3d": {"electrons_per_atom": 7.7, "centre_eV": -1.69, "lower_mark_eV": -3.8, "upper_mark_eV": -0.6}, "Au 5d": {"electrons_per_atom": 9.4, "centre_eV": -4.56, "lower_mark_eV": -6.1, "upper_mark_eV": -2.2}, "Se 4p": {"electrons_per_atom": 4.4, "centre_eV": -3.57, "lower_mark_eV": -6.1, "upper_mark_eV": -1.0}}, "states_at_the_fermi_level_per_eV_per_atom": 0.64, "mean_states_per_eV_per_atom_in_ranges_from_the_fermi_level": {"−1.5 to 0 eV": 1.26, "−0.3 to 0 eV": 0.39, "0 to 0.3 eV": 0.51, "0 to 1.5 eV": 0.37}, "shares_at_the_fermi_level_percent": {"Se 4p": 57, "Co 3d": 35, "Au 5d": 5, "the rest": 3}, "states_at_the_fermi_level_per_eV_per_atom_of_its_element": {"Co 3d": 0.73, "Au 5d": 0.4, "Se 4p": 0.59}}, "structure": {"cell": {"a": 10.058}, "sites": [["Co", "16e", 0.3782, 0.3782, 0.3782], ["Au", "4a", 0, 0, 0], ["Se", "16e", 0.1418, 0.1418, 0.1418], ["Se", "16e", 0.612, 0.612, 0.612]], "relaxed_in": "r²SCAN", "starting_structure": "a calculated one from the Alexandria database"}, "ground_state": {"method": "r²SCAN", "program": "our DFT code", "energy_above_hull_meV_per_atom": 47, "magnetic_order": "none"}, "notes_on_the_results": {"notes": ["Within 1.5 eV of the Fermi level the density of states, per eV and atom and averaged over about 0.1 eV, is highest (2.56) at −1.10 eV. It stays above half of that from −1.38 to −0.68 eV. Within 1.5 eV of the Fermi level it is lowest (0.040) at +0.70 eV."]}, "run_times": {"this_property": ["Our DFT code, r²SCAN single point with density of states (13 atoms, 6×6×6 k-mesh, 12×12×12 k-mesh for the density of states): 18 s on 16 vCPUs (AMD EPYC)."]}}